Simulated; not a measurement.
{"formula": "Ba4ZrRu3O12", "space_group": "R-3m", "property": "magnetic ordering temperature, exchange couplings and magnons", "method": {"name": "r²SCAN linear response, with a classical Monte Carlo", "program": "The DFT code and UppASD 6.0.2"}, "notes": ["These values belong to the calculated collinear order, which may well not be the real one, and another order would have others.", "The spins are turned slightly, with all the electrons free to relax, and the energy is mapped on E = −Σ J e·e over pairs of unit vectors, so a positive J favours parallel spins.", "The model leaves out anisotropy, which can hold a collinear order against a small gain.", "The Curie–Weiss temperature is much rougher than an ordering temperature, and can have the wrong sign where couplings compete.", "A coupling's neighbours are the number of such pairs that an atom of its first site has, on average.", "With the same couplings, quantum spins S would have mean-field and Curie–Weiss temperatures (S + 1)/S times as large as these classical ones.", "An element's sites are numbered as they come in the structure.", "The remaining notes are on the crystal's structure and ground state.", "r²SCAN can choose the wrong magnetic order, or give one to a crystal that really has none."], "caution": "Some of these results are doubtful; see the notes after them.", "values": {"neel_temperature_K": null, "mean_field_temperature_K": null, "curie_weiss_temperature_K": -183, "model_keeps_the_order": false, "magnon_bandwidth_meV": null, "mean_spins_with_what_they_induce_μB": {"Ru2": 2.59}, "chief_couplings": [{"pair": "Ru2–Ru2", "distance_Å": 5.04, "neighbours": 1, "spins": "opposed", "J_meV": -21.2}, {"pair": "Ru2–Ru2", "distance_Å": 5.68, "neighbours": 3, "spins": "33% opposed", "J_meV": -0.7}, {"pair": "Ru2–Ru2", "distance_Å": 5.81, "neighbours": 2, "spins": "parallel", "J_meV": -4.8}, {"pair": "Ru2–Ru2", "distance_Å": 5.81, "neighbours": 4, "spins": "opposed", "J_meV": -2.8}, {"pair": "Ru2–Ru2", "distance_Å": 7.69, "neighbours": 2, "spins": "opposed", "J_meV": -2.6}, {"pair": "Ru2–Ru2", "distance_Å": 7.69, "neighbours": 4, "spins": "parallel", "J_meV": -0.6}, {"pair": "Ru2–Ru2", "distance_Å": 8.13, "neighbours": 3, "spins": "opposed", "J_meV": 0.6}, {"pair": "Ru2–Ru2", "distance_Å": 10.2, "neighbours": 6, "spins": "67% opposed", "J_meV": 0.7}]}, "structure": {"cell": {"a": 5.809, "c": 28.89}, "sites": [["Ba", "6c", 0, 0, 0.129], ["Ba", "6c", 0, 0, 0.2865], ["Zr", "3a", 0, 0, 0], ["Ru", "3b", 0, 0, 0.5], ["Ru", "6c", 0, 0, 0.4127], ["O", "18h", 0.1553, 0.8447, 0.4556], ["O", "18h", 0.1633, 0.8367, 0.6256]], "relaxed_in": "r²SCAN", "starting_structure": "a calculated one from the Materials Project"}, "ground_state": {"method": "r²SCAN", "program": "dft", "energy_above_hull_meV_per_atom": 0, "magnetic_order": "antiferromagnetic", "kind_of_order_is_decided_in_this_method": false}, "notes_on_the_results": {"notes": ["In this calculation it is an insulator, with a gap of 0.36 eV. That is judged on a k-mesh, between whose points so narrow a gap may close. The moment on O1 (0.11 μB) counts as induced, and not as a spin. Induced moments are by Hirshfeld's partitioning.", "All of one atom's couplings add up to: Ru2 +22.5 meV. In such a sum each counts as positive where it favours this order. The model fades them out between 7 and 14 Å, and each sum is of the faded ones, though the chief couplings are given whole. In the model, parallel spins lie 35 meV per spin above this order, with the structure held.", "Cooled in UppASD, the model ends in a spiral or canted state, 3.0 meV per spin below this order. That gain is 21.0% of the cooled state's energy. In that state the Ru2–Ru2 pairs at 8.13 Å that are opposed in this order have a mean cosine of +0.85, and the Ru2–Ru2 pairs at 10.20 Å that are opposed in this order have a mean cosine of +0.94.", "In a classical Monte Carlo (UppASD) the cooled state orders at 23 K, against 112 K in mean field. Since that state isn't the collinear order that was calculated, neither of its temperatures is given as a value. Couplings from small turns may not hold so far from the calculated order, so they suggest only that turning some spins would lower it.", "The response is on a k-mesh of 54 points, with a smearing of 0.05 eV.", "The remaining notes are on the crystal's structure and ground state.", "The magnetic order is undecided, since the states that were compared may fill their orbitals differently.", "Without a U, the gap in r²SCAN of a compound with moments on an open d shell can be several times too narrow.", "The ground state leaves out spin–orbit coupling, which is strong on Ru, and can change or remove the moments, and with them the order and any gap."]}, "run_times": {"this_property": ["r²SCAN single point (40 atoms, 32 k-points, spin-polarised, light settings): 15 s on 16 vCPUs (AMD EPYC).", "r²SCAN single point with exchange couplings (40 atoms, 54 k-points, spin-polarised): 17 min on 16 vCPUs (Intel Xeon).", "UppASD, classical Heisenberg Monte Carlo temperature scan with the model's ground state (4 spins and 158 couplings per cell, supercells of some thousands of spins): 4.8 min on 2 vCPUs (AMD EPYC).", "Together these used 4.8 vCPU-hours."]}}